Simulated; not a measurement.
{"subject": "A step of wet etching: the Ge–Sn bond of GeH₂(OH)–SnH₃, attacked in water by peracetic acid, as an oxidant, with 3 further water molecules", "context": "The cluster is a free molecule that stands for one site of GeSn, with no lattice to hold it. The etchant is met in mixtures of HF, H₂O₂ and acetic acid. Clusters and etchants are crossed systematically, so this needn't be a workable etch, and one step's rate isn't a film's etch rate.", "cluster_smiles": "[OH][GeH2:1][SnH3:2]", "etchant_smiles": "[OH:3][O:4]C(C)=O", "numbered_atoms": "1 is the centre, 2 leaves it, and 3 or an atom like it attacks, and parts from 4. Protons on N, O, S and halogens are free to move, so the names are of the starting forms.", "total_charge": 0, "method": {"search": "A learned potential (OrbMol-v2), with a correction for the solvent that we fitted to DFT, searched at random for the complexes, intermediates and saddles, with protons passing directly or by way of the other molecules. It kept only paths on which the named etchant breaks the named bond, though a water may bind the centre too, and which leave the cluster's other bonds whole. So an attack by another of the molecules, on another bond or on a capping group may be faster. Most of that search ran on a quicker network that we taught to copy the potential, which then refined the lowest. A further search sought only a 1,2-shift, in which the oxidant's O binds one end of the bond, and the other end moves on to it as the oxidant splits. All structures are closed shells, so no path by way of radicals, or of the solid's own electrons and holes, was searched.", "structures_and_vibrations": "B3LYP-D4 in PySCF, in a C-PCM continuum of water with SMD's radii (but at least 2 Å for metals), then converged the lowest candidates, followed each saddle downhill to both its ends by relaxations in short steps, and gave the vibrations, by differences of its forces. Its basis is def2-SVP on H to F, and def2-TZVP on heavier atoms without the main groups' f functions, with diffuse functions on N, chalcogens and halogens. Every structure, vibration and energy here is from DFT or beyond. ", "energies": "Final energies are single points by PySCF, in the def2-TZVPD basis with density fitting, in SMD's continuum of water at 25 °C, with SMD18's radii for Br and I and at least 2 Å for each metal. Elements past Kr have def2's scalar-relativistic core potentials, and there is no other relativity, no spin–orbit coupling and no counterpoise correction. The second continuum is C-PCM, with 1.2 times the van der Waals radii (1.32 Å for H, and at least 2.4 Å for metals) and no surface tensions. The values in a vacuum are on the same structures. There most ions with two or more negative charges don't bind their last electrons, which only the basis holds in. CCSD(T) is a composite estimate of its basis limit in a vacuum, with ωB97M-V's solvation energy added: Hartree–Fock in quadruple zeta, MP2's correlation extrapolated from triple and quadruple zeta (both by PySCF), and Psi4's DLPNO-CCSD(T) less its local MP2 in triple zeta, with its normal cut-offs, but for a tight one on pairs and looser ones on triples. The bases are jun-cc-pV(n+d)Z for H, B to F and Al to Cl, cc-pwCVnZ for the d block, and aug-cc-pwCVnZ less its highest diffuse shell for the heavier p block, with core potentials from Cu on. The d block's outer cores and the heavier p block's d shells are correlated, and other cores are frozen. On 14 small reactions of ours, the local approximation was 0.014 eV (0.6% of their mean size) from canonical CCSD(T) on average, and at most 0.04 eV (3%), and bound every complex a little too weakly.", "charges_and_bond_orders": "Charges, Wiberg's bond orders (both in intrinsic atomic orbitals) and frontier levels are ωB97M-V's in SMD. Atoms are numbered by their lines in that point's own structure, and angles are in degrees.", "free_energies": "A free energy adds to each method's energy the zero-point and thermal terms of a rigid rotor and harmonic oscillator, with Grimme's free-rotor entropy for soft modes, at 1 mol/L. Each state is the lowest arrangement that was found for it, with no symmetry number or entropy of conformers, so values are for one bond. Changes of conformer and of hydrogen bonds, the moves of protons away from an intermediate's centre or within the reactants' and products' complexes, and a metal's uptake of water are all taken to be fast.", "barriers_and_rates": "The barrier is the largest rise in free energy along the path, from the separate reactants, their complex, or any intermediate that is reached before that rise's top. B3LYP-D4, with estimated thermal terms, judges which minima off the path are so reached. But where such a minimum seemed deep enough to raise the barrier, and its way in lay within about 30 kJ/mol of that top, ωB97M-V at 25 °C settles it for all methods. Every method's barrier is along the path that is lowest by ωB97M-V, which needn't be its own lowest. Rates are Eyring's, with no tunnelling or recrossing. The continuum is that of pure water at 25 °C at every temperature, which is a rough stand-in for a hot or concentrated bath, and its own entropy is counted in the energy. Bringing molecules together costs a gas's entropy here, so a barrier from the separate reactants probably grows too fast with temperature, by roughly 15 kJ/mol in 100 K, and these rates give no reliable activation energy."}, "known_errors": "These calculations missed their check against measurements, in every method. On 31 measured rates of molecules in water, ωB97M-V's barriers are 13 kJ/mol (17%) off on average, which is over a hundredfold in rate. It orders 49 of 53 clearly different pairs of molecules' rates rightly, but its differences are about as far off as the measured ones are large. Against 19 etch rates of Si, Ge and their compounds, each taken as one site's barrier, it's 27 kJ/mol (30%) off, and orders only 16 of 21 clear pairs rightly, so it doesn't predict selectivities. Its 22 activation energies are 30 kJ/mol (51%) too low on average. No molecule tested an oxidation, fluoride's attack on Si, or any bond of Si or Ge but Si–O, and nothing tested HfO₂, ZrO₂, a low-k film or any III–V compound but AlN. In our oxidations by peroxides, ωB97M-V is on average 14 kJ/mol (about 12% of the barrier) above CCSD(T) at 100 highest saddles whose O–O is over 1.7 Å, by up to 49, but on average level with it at 292 shorter ones. So a barrier with a long O–O is probably too high, and its choice between two mechanisms with unlike O–O lengths is unreliable. The products' complex is the lowest oxidised form that was found, which may lie further steps beyond the last saddle. In our own tests, three new searches in place of the one, with an earlier and less thorough way of following them up, moved 102 barriers by 4 kJ/mol (6%) on average, 13 of them by over 10, and by at most 26. Converging and vibrating the structures again in a triple-zeta basis on every atom moved 21 smaller cases' barriers by 1.2 kJ/mol (1.4%) on average, and by at most 4. The forces leave out the grid's response. Adding it, on a finer grid, moved 34 structures' free energies by 0.3 kJ/mol on average (0.4% of a typical barrier), and by at most 3.", "separate_reactants": {"about": "The zero of every level is the cluster alone at 1 mol/L, and the etchant together with its waters at 1 mol/L, each in the continuum.", "cluster": {"centre": "Ge2", "centre's_charge": 0.6, "centre's_neighbours": [{"atoms": "Ge2–Sn3", "group": "SnH₃, which leaves", "length_ang": 2.619, "bond_order": 0.94, "charge": 0.57}, {"atoms": "Ge2–O1", "group": "OH", "length_ang": 1.839, "bond_order": 0.73, "charge": -0.9, "hydrogen_bonds_accepted": 0, "angle_from_the_leaving_atom": 110}, {"atoms": "Ge2–H5", "group": "H", "length_ang": 1.547, "bond_order": 0.93, "charge": -0.11, "angle_from_the_leaving_atom": 113}, {"atoms": "Ge2–H6", "group": "H", "length_ang": 1.54, "bond_order": 0.95, "charge": -0.1, "angle_from_the_leaving_atom": 115}], "highest_filled_eV": -9.3, "lowest_empty_eV": 0.994}, "etchant_with_its_waters": {"molecules": "C₂H₄O₃ + 3 H₂O", "highest_filled_eV": -11.032}}, "mechanism": "oxidation in one step", "lowest_path_found": [{"point": "the reactants' complex", "molecules": "C₂H₄O₃ + GeSnH₆O + 3 H₂O", "free_energy_at_25_C_kJ_per_mol": {"ωB97M-V": 15.4, "PBE0-D3(BJ)": 13.4, "r²SCAN-D4": 15.3, "LC-ωPBE-D3(BJ)": 13.1, "ωB97M-V in C-PCM": 24.2}, "energy_without_thermal_terms_by_ωB97M-V_kJ_per_mol": -35.3, "centre": "Ge2", "centre's_charge": 0.57, "centre's_neighbours": [{"atoms": "Ge2–Sn3", "group": "SnH₃, which leaves", "length_ang": 2.621, "bond_order": 0.94, "charge": 0.56}, {"atoms": "Ge2–O1", "group": "OH", "length_ang": 1.85, "bond_order": 0.7, "charge": -0.8, "hydrogen_bonds_accepted": 2, "angle_from_the_leaving_atom": 109}, {"atoms": "Ge2–H13", "group": "H", "length_ang": 1.539, "bond_order": 0.95, "charge": -0.09, "angle_from_the_leaving_atom": 115}, {"atoms": "Ge2–H14", "group": "H", "length_ang": 1.545, "bond_order": 0.94, "charge": -0.1, "angle_from_the_leaving_atom": 114}]}, {"point": "saddle 1", "what": "Between the two ends of its descents, Ge2–O4 forms, Sn3–O4 forms, Ge2–Sn3 breaks, O4–O5 breaks and H12 moves from O1 to O8.", "unstable_mode_per_cm": "401i", "that_mode_mostly_changes": ["O4–O5", "Ge2–O4", "Sn3–O4"], "free_energy_at_25_C_kJ_per_mol": {"ωB97M-V": 114.2, "PBE0-D3(BJ)": 107.6, "r²SCAN-D4": 87.7, "LC-ωPBE-D3(BJ)": 132.5, "ωB97M-V in C-PCM": 124.9}, "energy_without_thermal_terms_by_ωB97M-V_kJ_per_mol": 73.9, "centre": "Ge2", "centre's_charge": 0.65, "centre's_neighbours": [{"atoms": "Ge2–Sn3", "group": "SnH₃(O), which leaves", "length_ang": 2.701, "bond_order": 0.75, "charge": 0.64}, {"atoms": "Ge2–O1", "group": "OH₂", "length_ang": 1.946, "bond_order": 0.53, "charge": -0.67, "hydrogen_bonds_accepted": 1, "angle_from_the_leaving_atom": 114}, {"atoms": "Ge2–O4", "group": "O(O)(Sn)", "length_ang": 2.139, "bond_order": 0.37, "charge": -0.58, "hydrogen_bonds_accepted": 0, "angle_from_the_leaving_atom": 61}, {"atoms": "Ge2–H13", "group": "H", "length_ang": 1.542, "bond_order": 0.93, "charge": -0.1, "angle_from_the_leaving_atom": 127}, {"atoms": "Ge2–H14", "group": "H", "length_ang": 1.568, "bond_order": 0.86, "charge": -0.15, "angle_from_the_leaving_atom": 104}], "other_changing_bonds": [{"atoms": "Sn3–O4", "length_ang": 2.516, "bond_order": 0.2}, {"atoms": "O4–O5", "length_ang": 1.597, "bond_order": 0.76}, {"atoms": "O8–H12", "length_ang": 1.542, "bond_order": 0.17}], "other_imaginary_modes_counted_as_real_per_cm": ["44i"]}, {"point": "the products' complex", "molecules": "GeSnC₂H₁₀O₄ + 3 H₂O", "free_energy_at_25_C_kJ_per_mol": {"ωB97M-V": -372.2, "PBE0-D3(BJ)": -353.0, "r²SCAN-D4": -360.4, "LC-ωPBE-D3(BJ)": -374.5, "ωB97M-V in C-PCM": -361.1}, "energy_without_thermal_terms_by_ωB97M-V_kJ_per_mol": -425.9, "centre": "Ge2", "centre's_charge": 1.17, "centre's_neighbours": [{"atoms": "Ge2–Sn3", "group": "SnH₃(O)(O), which leaves", "length_ang": 3.747, "bond_order": 0, "charge": 1.0}, {"atoms": "Ge2–O1", "group": "OH(Sn)", "length_ang": 1.828, "bond_order": 0.69, "charge": -0.84, "hydrogen_bonds_accepted": 0}, {"atoms": "Ge2–O4", "group": "OH", "length_ang": 1.793, "bond_order": 0.8, "charge": -0.91, "hydrogen_bonds_accepted": 0}, {"atoms": "Ge2–H13", "group": "H", "length_ang": 1.527, "bond_order": 0.93, "charge": -0.09}, {"atoms": "Ge2–H14", "group": "H", "length_ang": 1.529, "bond_order": 0.91, "charge": -0.11}]}], "barrier": {"at_25_C_kJ_per_mol": {"ωB97M-V": 114.2, "PBE0-D3(BJ)": 107.6, "r²SCAN-D4": 87.7, "LC-ωPBE-D3(BJ)": 132.5, "ωB97M-V in C-PCM": 124.9}, "range_over_the_methods_kJ_per_mol": 44.8, "that_range_as_percent_of_ωB97M-V's_barrier": 39, "by_ωB97M-V_it_runs": "from the separate reactants to saddle 1", "its_parts_by_ωB97M-V_kJ_per_mol": {"energy_in_a_vacuum": 103.5, "the_continuum": -29.5, "zero_point_energy": -5.3, "thermal_enthalpy": 5.9, "minus_T_times_entropy": 39.7}, "the_same_rise_by_the_structures'_B3LYP-D4_kJ_per_mol": 100.3}, "rates": [{"celsius": 25, "barrier_by_ωB97M-V_kJ_per_mol": 114.2, "log10_of_the_rate_per_second_with_1_mol_per_L_of_etchant": {"ωB97M-V": -7.2, "PBE0-D3(BJ)": -6.1, "r²SCAN-D4": -2.6, "LC-ωPBE-D3(BJ)": -10.4, "ωB97M-V in C-PCM": -9.1}, "log10_of_the_dilute_rate_constant_from_the_separate_reactants_by_ωB97M-V_L_per_mol_s": -7.2}, {"celsius": 80, "barrier_by_ωB97M-V_kJ_per_mol": 122.5, "log10_of_the_rate_per_second_with_1_mol_per_L_of_etchant": {"ωB97M-V": -5.2, "PBE0-D3(BJ)": -4.3, "r²SCAN-D4": -1.3, "LC-ωPBE-D3(BJ)": -8.0, "ωB97M-V in C-PCM": -6.8}}], "rival_saddles": [{"between_the_same_states_as": "saddle 1", "point": "saddle 2", "what": "Between the two ends of its descents, Ge2–O4 forms, Sn3–O4 forms, Ge2–Sn3 breaks and O4–O5 breaks.", "unstable_mode_per_cm": "538i", "that_mode_mostly_changes": ["O4–O5", "Ge2–O4", "Sn3–O4"], "free_energy_at_25_C_kJ_per_mol": {"ωB97M-V": 123.3, "PBE0-D3(BJ)": 102.4, "r²SCAN-D4": 64.3, "LC-ωPBE-D3(BJ)": 146.9, "ωB97M-V in C-PCM": 126.2}, "energy_without_thermal_terms_by_ωB97M-V_kJ_per_mol": 71.4, "centre": "Ge2", "centre's_charge": 0.69, "centre's_neighbours": [{"atoms": "Ge2–Sn3", "group": "SnH₃(O), which leaves", "length_ang": 2.761, "bond_order": 0.69, "charge": 0.62}, {"atoms": "Ge2–O1", "group": "OH", "length_ang": 1.812, "bond_order": 0.76, "charge": -0.9, "hydrogen_bonds_accepted": 0, "angle_from_the_leaving_atom": 111}, {"atoms": "Ge2–O4", "group": "OH(O)(Sn)", "length_ang": 2.406, "bond_order": 0.23, "charge": -0.42, "hydrogen_bonds_accepted": 0, "angle_from_the_leaving_atom": 59}, {"atoms": "Ge2–H13", "group": "H", "length_ang": 1.552, "bond_order": 0.89, "charge": -0.11, "angle_from_the_leaving_atom": 98}, {"atoms": "Ge2–H14", "group": "H", "length_ang": 1.54, "bond_order": 0.92, "charge": -0.11, "angle_from_the_leaving_atom": 122}], "other_changing_bonds": [{"atoms": "Sn3–O4", "length_ang": 2.574, "bond_order": 0.18}, {"atoms": "O4–O5", "length_ang": 1.714, "bond_order": 0.66}]}], "net_reaction": {"about": "That bond's reaction with the neutral reagent, between separate molecules in the continuum with no explicit water, each at 1 mol/L but for water, which is pure. The path's own products may differ from these, as by taking up water. Against eight measured equilibria, ωB97M-V's net reactions are 28 kJ/mol (109%) too favourable for the four in which HF replaces a borate's OH, and 6 (47%) off on average for the rest.", "smiles": "CC(=O)OO + [OH][GeH2][SnH3] >> CC(=O)O + [OH][GeH2][O][SnH3]", "free_energy_at_25_C_kJ_per_mol": {"ωB97M-V": -361.9, "PBE0-D3(BJ)": -342.7, "r²SCAN-D4": -348.7, "LC-ωPBE-D3(BJ)": -363.4, "CCSD(T)": -371.9, "ωB97M-V in C-PCM": -354.5}, "energy_without_thermal_terms_by_ωB97M-V_kJ_per_mol": -366.1}, "other_saddles_or_held_points": {"about": "These are the structures' own B3LYP-D4 energies, with no thermal terms, above the reactants' complex. None is on the paths above.", "list": [{"between": ["the reactants' complex", "an adduct"], "is_a_saddle": true, "energy_kJ_per_mol": 59.2, "changing_bonds_ang": ["O–H 1.28", "Ge–O 2.88", "O–H 1.15", "O–H 1.04", "O–H 1.51", "O–H 1.02"]}, {"between": ["the reactants' complex", "a side reaction's product"], "is_a_saddle": true, "energy_kJ_per_mol": 81.6, "changing_bonds_ang": ["O–Ge 1.95", "Ge–O 2.33"]}]}, "starts_in_the_search": 12453, "doubts": ["Some of these results are doubtful; see the notes after them."], "series": ["MH₂(OH)–M′H₃, in which what changes is the elements M and M′", "GeH₂(OH)–SnH₃ with each etchant"], "structures_ang": {"the separate cluster": ["O -2.188 -0.369 0.430", "Ge -0.466 -1.012 0.365", "Sn 1.177 0.925 -0.275", "H -2.415 0.097 -0.390", "H -0.464 -2.180 -0.650", "H -0.284 -1.564 1.792", "H 0.650 1.684 -1.721", "H 2.761 0.315 -0.523", "H 1.230 2.103 0.971"], "the reactants' complex": ["O 0.110 -0.636 -1.601", "Ge 1.228 0.836 -1.525", "Sn 0.095 2.720 -0.097", "O 0.001 -2.084 0.544", "O 1.059 -1.503 1.310", "C 0.646 -0.519 2.138", "C 1.797 0.031 2.922", "O -0.505 -0.136 2.206", "O -2.883 -0.655 0.809", "O 0.922 -2.639 -3.305", "O -2.495 0.025 -1.803", "H 0.039 -1.528 -0.312", "H 2.510 0.234 -0.924", "H 1.475 1.234 -2.997", "H 0.194 4.210 -0.946", "H 0.887 2.903 1.410", "H -1.555 2.354 0.173", "H -0.839 -0.372 -1.753", "H 1.510 0.073 3.983", "H 2.707 -0.566 2.793", "H 1.975 1.060 2.573", "H -3.491 -0.077 1.294", "H -2.017 -0.544 1.260", "H 1.278 -3.320 -2.716", "H 0.623 -1.920 -2.699", "H -2.701 -0.167 -0.852", "H -2.571 0.988 -1.885"], "saddle 1": ["O 0.777 0.917 1.294", "Ge 1.930 0.527 -0.224", "Sn 1.938 -2.066 -0.982", "O 0.135 -0.311 -1.032", "O -1.351 0.095 -1.452", "C -2.097 0.594 -0.500", "C -3.528 0.803 -0.916", "O -1.698 0.867 0.636", "O -1.633 -2.395 -2.908", "O 0.849 -1.537 2.860", "O 1.314 3.046 2.686", "H -0.208 0.901 1.031", "H 1.892 1.768 -1.138", "H 3.216 0.681 0.659", "H 1.048 -3.064 0.094", "H 3.613 -2.463 -0.762", "H 1.551 -2.454 -2.608", "H 0.989 1.755 1.826", "H -3.841 1.815 -0.622", "H -4.149 0.079 -0.363", "H -3.670 0.656 -1.994", "H -0.698 -2.652 -2.915", "H -1.636 -1.546 -2.428", "H 0.894 -2.179 2.134", "H 0.822 -0.674 2.406", "H 2.197 2.992 3.086", "H 1.342 3.844 2.132"], "the products' complex": ["O 1.458 -1.224 1.374", "Ge 2.872 -0.067 1.452", "Sn -0.724 -0.708 0.614", "O 3.643 -0.047 -0.166", "O -2.253 1.779 -0.838", "C -3.090 0.889 -0.584", "C -4.546 1.067 -0.949", "O -2.795 -0.225 -0.003", "O 2.014 1.181 -2.000", "O 0.327 2.656 -0.425", "O 2.186 -3.773 0.900", "H 1.724 -2.169 1.204", "H 3.913 -0.645 2.409", "H 2.219 1.274 1.787", "H -0.596 0.629 1.649", "H -0.113 -0.664 -0.967", "H -1.239 -2.198 1.246", "H 3.071 0.406 -0.839", "H -5.157 1.023 -0.033", "H -4.716 2.023 -1.459", "H -4.867 0.236 -1.595", "H 1.386 1.720 -1.455", "H 1.467 0.462 -2.354", "H -0.585 2.294 -0.531", "H 0.588 2.398 0.473", "H 1.486 -4.401 1.141", "H 2.328 -3.918 -0.049"], "saddle 2": ["O 3.250 -1.062 0.739", "Ge 2.958 0.675 0.316", "Sn 1.610 0.902 -2.083", "O 0.651 0.017 0.136", "O -0.660 -0.835 0.838", "C -0.273 -1.998 1.309", "C -1.443 -2.834 1.778", "O 0.888 -2.390 1.358", "O -0.499 2.228 0.902", "O -2.200 -0.413 -1.553", "O -2.625 2.203 -0.783", "H 2.396 -1.501 0.951", "H 4.362 1.122 -0.172", "H 2.553 1.498 1.554", "H 0.207 1.866 -2.195", "H 1.372 -0.658 -2.741", "H 2.887 1.697 -2.935", "H 0.233 0.908 0.429", "H -2.353 -2.237 1.915", "H -1.629 -3.602 1.009", "H -1.165 -3.338 2.714", "H 0.050 2.999 0.691", "H -1.296 2.302 0.312", "H -1.548 -0.386 -2.271", "H -1.687 -0.686 -0.769", "H -3.490 2.253 -0.348", "H -2.549 1.269 -1.101"]}, "notes_on_the_results": {"doubts": ["By PBE0-D3(BJ) and r²SCAN-D4, saddle 2 is lower than saddle 1, so their own lowest path would cross that one."]}, "run_times": ["search by a learned potential (OrbMol-v2) plus a model of solvation, 3 runs (27 atoms): 403 to 715 s each on 32 vCPUs (AMD EPYC, Intel Xeon).", "convergence of saddles, with the descents to their ends, by B3LYP-D4 in C-PCM water, in PySCF, 9 runs (27 atoms): 111 to 4,554 s each on 8 vCPUs (AMD EPYC, Intel Xeon).", "relaxation of the lowest candidates by B3LYP-D4 in C-PCM water, in PySCF, 2 runs (27 atoms): 517 to 594 s each on 8 vCPUs (AMD EPYC).", "vibrations by B3LYP-D4 in C-PCM water, in PySCF, 6 runs (18 to 27 atoms): 214 to 1,235 s each on 16 vCPUs (AMD EPYC, Intel Xeon).", "def2-TZVPD single points in PySCF, in four functionals in SMD water, and in ωB97M-V also in C-PCM and a vacuum, 5 runs (27 atoms): 531 to 941 s each on 8 vCPUs (AMD EPYC, Intel Xeon).", "search by a learned potential (OrbMol-v2) plus a model of solvation, 4 runs (8 to 10 atoms): 22 to 279 s each on 4 vCPUs (AMD EPYC).", "relaxation of the lowest candidates by B3LYP-D4 in C-PCM water, in PySCF, 5 runs (8 to 18 atoms): 30 to 246 s each on 4 vCPUs (AMD EPYC).", "vibrations by B3LYP-D4 in C-PCM water, in PySCF, 4 runs (8 to 10 atoms): 50 to 150 s each on 4 vCPUs (AMD EPYC).", "search by a learned potential (OrbMol-v2) plus a model of solvation, 2 runs (18 atoms): 284 to 634 s each on 16 vCPUs (AMD EPYC).", "def2-TZVPD single points in PySCF, in four functionals in SMD water, and in ωB97M-V also in C-PCM and a vacuum, 5 runs (8 to 18 atoms): 44 to 325 s each on 4 vCPUs (AMD EPYC, Intel Xeon)."]}